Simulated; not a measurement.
{"formula": "Pd2AgSi4", "space_group": "R-3m", "property": "optical response and colour of a metal", "method": {"name": "r²SCAN", "program": "dft", "known_error": "In our tests on 21 metals, its reflectance near 633 nm missed the measured one by 4 percentage points in the median, but by 19 to 28 in copper, TiN and AuAl₂, and in an earlier test by 38 in VN."}, "notes": ["The spectrum is that of independent particles, without local fields or spin–orbit coupling. The free electrons' damping isn't calculated, but taken as 0.1 eV. The transitions between bands are smeared by 0.1 eV, and their lifetimes, which would smooth peaks and dips, are left out.", "A reflectance is a flat surface's at normal incidence, and the colour is that of its mirror reflection in daylight. They and ε are means over polarisations. The film is free-standing and has that mean ε, and the sunlight is AM1.5G. The sphere is far smaller than the wavelength, and a value for a range is a mean over photon energy. The dip is the lowest clear local minimum from 390 to 750 nm, and its place is only rough.", "The lowest plasmon is taken as the first energy at which ε₁ rises through zero with an ε₂ under 2, or under 5 if that zero is sharp. The strongest peak of energy loss can lie far higher. Over 8 eV ε₁ often grazes zero, so the plasmon can be many eV wide, and another zero could have counted. Its energy hasn't been tested against measurement."], "values": {"unscreened_plasma_energy_of_free_electrons_eV": 5.58, "least_unscreened_plasma_energy_over_polarisations_eV": 3.7, "polarisation_of_plasmon_and_onset": "across c", "lowest_plasmon_eV": 17.27, "interband_onset_eV": null, "reflectance_percent": {"450 nm": 49, "550 nm": 54, "633 nm": 59, "650 nm": 60}, "permittivity_at_633_nm": {"ε1": -5.8, "ε2": 17}, "dip_in_reflectance": {"wavelength_nm": 400, "reflectance_percent": 44}, "interband_ε2": {"0.5 eV": 35, "0.75 eV": 24, "1 eV": 21, "1.25 eV": 23, "1.5 eV": 23, "2 eV": 16, "3 eV": 12, "5 eV": 5.9}, "plasmonic_quality_−ε1/ε2_at_633_nm": 0.34, "colour_CIELAB": {"L*": 78, "a*": 3, "b*": 5, "C*": 6}, "sunlight_absorbed_by_an_opaque_piece_percent": 39, "daylight_through_a_10_nm_film_percent": 30, "width_of_hyperbolic_range_eV": 0.0, "absorption_of_a_small_sphere_in_water_um2_per_um3": {"400 to 700 nm": 18, "700 to 1350 nm": 5.1}, "mean_interband_ε2_from_800_to_2500_nm": 24}, "structure": {"cell": {"a": 3.949, "c": 25.867}, "sites": [["Pd", "6c", 0, 0, 0.1034], ["Ag", "3a", 0, 0, 0], ["Si", "6c", 0, 0, 0.1977], ["Si", "6c", 0, 0, 0.3966]], "relaxed_in": "r²SCAN", "starting_structure": "a guess, made by putting other elements into a known structure and scaling its cell"}, "ground_state": {"method": "r²SCAN", "program": "dft", "energy_above_hull_meV_per_atom": 223, "magnetic_order": "none"}, "notes_on_the_results": {"notes": ["The free electrons' plasma energy is 5.58 eV (6.3 across c and 3.7 along c). The plasmon is given for light polarised across c, where the crystal conducts best. That polarisation's ε₁ first rises through zero at 3.10 eV, but with an ε₂ of 11 that is too damped to count as a plasmon. The lowest zero that is sharp, or has little loss, is the plasmon at 17.27 eV.", "For light polarised across c, the ε₂ of the transitions between bands is already over 1 at 0.3 eV, the lowest energy that is looked at, so no onset is given. A clear window, in which it stays under 1 just above the plasmon, is looked for only where the plasmon lies under 5 eV.", "At 633 nm, by axis, ε is −8.7 + 17i across c and −0.07 + 16i along c. Depending on the polarisation, it reflects 63% across c and 51% along c, a contrast of 12 points.", "The absorption of a small sphere of it in water has no strong, clear peak between 0.5 and 5 eV, but rises to 84 μm² per μm³ by 5 eV. The sphere's plasmon needs ε₁ near −3.5 and a small ε₂.", "From 1.97 eV to 3.10 eV, ε₁ is negative for one polarisation and positive for another, and that is the widest of several such stretches. But to count as hyperbolic it has to be larger in size than ε₂ in both, and no such range is 0.05 eV wide. Within that stretch it comes nearest at 2.42 eV, where ε is −4.6 + 13i across c and 4.8 + 13i along c."]}, "run_times": {"this_property": ["r²SCAN single point with independent-particle optics (7 atoms, 578 k-points, 289-point k-mesh for the optics, 83 bands, k·p interpolation between the k-points): 46 s on 4 vCPUs (AMD EPYC)."]}}